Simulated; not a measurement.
{"formula": "PbYCuO3", "space_group": "Cmcm", "property": "Bader charges", "method": {"name": "r²SCAN, with Bader's analysis of the density", "program": "our DFT code", "known_error": "In our tests on over 100 crystals, our DFT code's and VASP's mean charges of an element differed by 0.01 e in the median, and by about 0.3 e at most, in perchlorates, where our DFT code's match a calculation with all the electrons."}, "notes": ["A Bader charge is not an oxidation state: in a salt it's usually smaller, and in an alloy it also counts how the atoms share the space.", "Our own script averages the atoms' charges, and gives any maximum of the density on a bond between two like atoms of a non-metal or metalloid to those atoms.", "The values leave out spin–orbit coupling.", "The remaining notes are on the crystal's structure and ground state.", "r²SCAN binds monovalent Cu in oxides too weakly against divalent Cu and the metal, by about 0.1 eV for each Cu atom in our test against measurement. So it makes Cu₂O unstable against CuO and Cu, though the real one is stable.", "r²SCAN puts Cu's and Ag's filled d levels too high, so such a compound's gap is typically 0.8 to 1.5 eV too narrow, and can close.", "With spin–orbit coupling a gap in r²SCAN is usually too narrow, so it needn't be nearer the real one than the gap without."], "structure": {"cell": {"a": 3.584, "b": 13.226, "c": 8.188}, "sites": [["Pb", "4c", 0, 0.3166, 0.25], ["Y", "4a", 0, 0, 0], ["Cu", "4c", 0, 0.6285, 0.25], ["O", "4c", 0, 0.9277, 0.25], ["O", "8f", 0, 0.3912, 0.5306]], "relaxed_in": "r²SCAN", "starting_structure": "a calculated one from the Open Quantum Materials Database"}, "values": {"mean_charges_e": {"Pb": 1.27, "Y": 2.22, "Cu": 0.51, "O": -1.33}, "mean_basin_volumes_Å3": {"Pb": 24.0, "Y": 12.5, "Cu": 15.9, "O": 14.9}}, "ground_state": {"method": "r²SCAN", "program": "our DFT code", "energy_above_hull_meV_per_atom": 66, "magnetic_order": "none"}, "run_times": {"this_property": ["Our DFT code, r²SCAN single point with Bader charges (12 atoms, 270 k-points): 47 s on 4 vCPUs (Intel Xeon)."]}}